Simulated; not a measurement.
{"formula": "CaIrSn", "space_group": "P4/nmm", "property": "relaxed structure and formation energy", "method": {"name": "r²SCAN+rVV10", "program": "our DFT code"}, "notes": ["The values with spin–orbit coupling rest on a further run, with no atom moved. All the others leave it out. In our tests on six compounds, our DFT code and VASP differed by 0.01 eV per atom on average in the coupling's effect on the formation energy.", "The hull is built from a list of measured and predicted phases of these elements, in the same method. Most of those were relaxed by a learned potential and then loosely by DFT, which in a few left the potential's cell as it was.", "In our tests the cohesive energies of 22 transition metals missed by 0.4 eV per atom on average, and a compound carries its elements' errors in proportion.", "The states at the Fermi level are averaged over about 0.1 eV.", "The formation energy is relative to fcc Ca, fcc Ir and grey Sn."], "caution": "Some of these results are doubtful; see the notes after them.", "structure": {"origin_choice": 2, "cell": {"a": 4.4, "c": 7.059}, "sites": [["Ca", "2c", 0.25, 0.25, 0.3074], ["Ir", "2a", 0.75, 0.25, 0], ["Sn", "2c", 0.25, 0.25, 0.7835]], "relaxed_in": "r²SCAN+rVV10", "before_relaxation": {"source": "a guess, made by putting other elements into a known structure and scaling its cell", "space_group": "P4/nmm", "origin_choice": 2, "cell": {"a": 4.021, "c": 7.861}, "sites": [["Ca", "2c", 0.25, 0.25, 0.3138], ["Ir", "2a", 0.75, 0.25, 0], ["Sn", "2c", 0.25, 0.25, 0.8466]]}}, "values": {"formation_energy_eV_per_atom": -0.608, "energy_above_hull_meV_per_atom": 28, "cohesive_energy_eV_per_atom": 5.03, "band_gap_eV": 0.0, "states_at_fermi_level_per_eV_per_atom": 0.46, "unenhanced_sommerfeld_coefficient_mJ_per_K2_per_mol_of_atoms": 1.07, "density_g_per_cm3": 8.53, "volume_Å3_per_atom": 22.78, "magnetic_order": "none", "formation_energy_with_spin_orbit_eV_per_atom": -0.591, "band_gap_with_spin_orbit_eV": 0.0, "states_at_fermi_level_with_spin_orbit_per_eV_per_atom": 0.47, "dimensions_of_bonding": 3, "is_polar": false, "nearest_neighbours_Å": {"Ir–Sn": 2.68, "Ca–Ir": 3.09}, "neighbours": {"Ca": "4 Ir at 3.09 Å and 5 Sn (4 at 3.18 and 1 at 3.36 Å) [1 more Sn at 3.70 Å]", "Ir": "4 Sn at 2.68 Å, 4 Ca at 3.09 Å and 4 Ir at 3.11 Å", "Sn": "4 Ir at 2.68 Å and 5 Ca (4 at 3.18 and 1 at 3.36 Å) [1 more Ca at 3.70 Å]"}, "lowest_mixture_of_other_formulas": [{"formula": "Ca2Ir2Sn", "space_group": "C2/c", "share_of_atoms": 0.556, "formation_energy_eV_per_atom": -0.623, "structure_is_by_analogy": true}, {"formula": "CaIrSn2", "space_group": "Cmcm", "share_of_atoms": 0.444, "formation_energy_eV_per_atom": -0.646, "structure_is_from": "the Materials Project"}], "energy_above_that_mixture_meV_per_atom": 25}, "notes_on_the_results": {"notes": ["DFT reaches this structure both by itself and after a learned potential has taken the relaxation's first steps. No distortion of lower symmetry was looked for, except any that an order of spins or orbitals brings, so the crystal may be unstable against one.", "The crystal's relaxation moved far from the starting structure.", "The crystal's strongest bonds, judged by their lengths, formed layers before its relaxation, and now form a three-dimensional network. A bond that joins them, Ca–Sn, has shortened from 4.19 to 3.36 Å.", "The crystal lies 28 meV per atom above another structure of this formula, one from OQMD in space group Pnma. That structure has a formation energy of −0.636 eV per atom and 21.4 Å³ per atom, and is listed with 12 atoms in its primitive cell. On its own mesh of k-points, that structure's gap is zero in r²SCAN+rVV10.", "No lower state came from starting with parallel or opposed spins."], "on_the_method": {"known_error": "On compounds with a large volume per atom in our tests, it missed measured formation enthalpies by 0.06 eV per atom and volumes by 1.7% on average. Its competing phases and elements may have used any of our builds. Put on one zero, their energies agreed within 0.13 meV per atom in nine of ten, but about one magnetic run in fifty ended in another state."}}, "run_times": {"relaxation_and_ground_state": ["The learned potential PET-MAD, first guess at the structure, which DFT may not use (6 atoms): 13 s on 4 vCPUs (Intel Xeon).", "Our DFT code, r²SCAN+rVV10 single point, 10 runs: from 7 s (6 atoms, 256 k-points, spin-polarised, light settings) to 41 s (12 atoms, 128 k-points, spin-polarised, light settings) on 4 vCPUs, summing to 2.9 min.", "Our DFT code, r²SCAN+rVV10 single point, 2 runs (12 atoms, 128 k-points, spin-polarised, light settings): 6 to 9 s each on 16 vCPUs (AMD EPYC).", "Our DFT code, r²SCAN+rVV10 relaxation, 3 runs (6 atoms): from 10 s (294 k-points, 5 steps) to 19 s (128 k-points, 7 steps) on 4 vCPUs, summing to 41 s.", "Our DFT code, r²SCAN+rVV10 single point with band energies (6 atoms, 384 k-points, bands at 165 k-points): 6 s on 16 vCPUs (AMD EPYC).", "Our DFT code, r²SCAN+rVV10 single point with density of states (6 atoms, 128 k-points, 1,024-point k-mesh for the density of states): 20 s on 4 vCPUs (Intel Xeon).", "Our DFT code, r²SCAN+rVV10+SOC single point with density of states (6 atoms, 128 k-points, 1,024-point k-mesh for the density of states): 13 s on 16 vCPUs (Intel Xeon).", "Together these used 26 vCPU-minutes."]}}